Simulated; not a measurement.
{"formula": "K2VCl6", "space_group": "Immm", "property": "magnetic ground state among collinear orders", "method": {"name": "r²SCAN+U+rVV10 (U = 1 eV on V)", "program": "dft", "known_error": "On oxides and halides with a U in our tests, it told rightly whether a magnet has a net moment or is an antiferromagnet in 158 of 184, missed measured ordered moments by 0.3 μB on average, and gave an order to 10 of 11 that really have none. Its competing phases and elements may have used any of our builds. Put on one zero, their energies agreed within 0.13 meV per atom in nine of ten, but about one magnetic run in fifty ended in another state."}, "notes": ["The moments are spins alone, and a site's is that within a sphere whose radius is about 0.4 of its atom's shortest bond.", "In our tests on five chlorides and bromides, the gap in r²SCAN with a U was up to 1.5 eV too narrow.", "A U can give moments to a compound with one d electron that really has none, as it does the metal SrVO₃, and VO₂, whose ions really pair.", "With a U, an order of the d orbitals can distort a crystal far more than it really does."], "caution": "Some of these results are doubtful; see the notes after them.", "structure": {"cell": {"a": 6.715, "b": 6.768, "c": 9.815}, "sites": [["K", "4i", 0, 0, 0.2507], ["V", "2b", 0, 0.5, 0.5], ["Cl", "4j", 0.5, 0, 0.2376], ["Cl", "8n", 0.2587, 0.2416, 0]], "relaxed_in": "r²SCAN+U+rVV10 (U = 1 eV on V)", "starting_structure": "a calculated one from the Materials Project"}, "values": {"magnetic_order": "ferromagnetic", "kind_of_order_is_decided_in_this_method": false, "net_moment_μB_per_formula_unit": 1.0, "magnetisation_T": 0.052, "site_moments_μB": {"V": 0.96}, "list_of_orders": [{"order": "parallel spins", "energy_meV_per_magnetic_atom": 0}, {"order": "spins opposed in all of the V–V pairs at 6.71 Å, all at 6.77 Å and half at 6.84 Å", "energy_meV_per_magnetic_atom": 0.3}, {"order": "spins opposed in all of the V–V pairs at 6.71 Å, none at 6.77 Å and half at 6.84 Å", "energy_meV_per_magnetic_atom": 0.3}, {"order": "spins opposed in none of the V–V pairs at 6.71 Å, all at 6.77 Å and half at 6.84 Å", "energy_meV_per_magnetic_atom": 0.4}]}, "ground_state": {"method": "r²SCAN+U+rVV10", "program": "dft", "energy_above_hull_meV_per_atom": 0}, "notes_on_the_results": {"notes": ["By their coarse meshes of k-points, the list's energies can be several meV off.", "The lowest orders that were compared lie within 1 meV per magnetic atom of each other, so in this method the crystal would order only below about 10 K, if at all, unless other pairs of spins couple more strongly.", "The crystal's structure is within 0.1 Å of space group I4/mmm.", "The crystal's relaxation began in space group Fm-3m with 9 atoms in the primitive cell, and didn't keep that symmetry.", "The magnetic order is undecided, since the lowest states are too close to rank with confidence. One of them has opposed spins and no net moment, and the values are for another.", "This is the lowest state found from six collinear starts. The list's distances and energies, per V, are from rougher runs with fewer k-points, on the structure relaxed from parallel spins. With the full k-points, and relaxed only where that promised a gain, the best other state lies 0.3 meV per V higher. The gap depends on the order: in r²SCAN+U+rVV10 and on the same k-points, another state, with opposed spins and no net moment, has a gap that is 0.29 eV wider. The list leaves out further states, from +0.8 up.", "The electrons with a U may settle in several states, and this is the lowest that a search found in this cell. The orbitals with a U have less symmetry than the starting structure, and the atoms were free to follow. A run that starts from free atoms' orbitals, with high parallel spins, ends instead in a metal. That lies 42 meV per atom above the lowest state that a search of the orbitals finds, with both on a starting guess that a learned potential had relaxed and DFT hadn't."]}}